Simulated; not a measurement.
{"formula": "Nb2V3W", "space_group": "R-3m", "property": "relaxed structure and formation energy", "method": {"name": "r²SCAN", "program": "dft", "known_error": "On alloys and other crystals with few anions or none in our tests, it missed measured formation enthalpies by 0.05 eV per atom and volumes by 1.5% on average. Its competing phases and elements may have used any of our builds. Put on one zero, their energies agreed within 0.13 meV per atom in nine of ten, but about one magnetic run in fifty ended in another state."}, "notes": ["A learned potential took the relaxation's first steps, and DFT finished it. No distortion of lower symmetry was looked for, except any that an order of spins or orbitals brings, so the crystal may be unstable against one.", "The values with spin–orbit coupling rest on a further run, with no atom moved. All the others leave it out.", "The hull is built from a list of measured and predicted phases of these elements, in the same method. Most of those were relaxed by a learned potential and then loosely by DFT, which in a few left the potential's cell as it was.", "In our tests the cohesive energies of 22 transition metals missed by 0.4 eV per atom on average, and a compound carries its elements' errors in proportion.", "The states at the Fermi level are averaged over about 0.1 eV.", "The formation energy is relative to bcc Nb, bcc V and bcc W.", "Our list of phases has no other structure of this formula, so none was compared."], "values": {"formation_energy_eV_per_atom": -0.089, "energy_above_hull_meV_per_atom": 0, "cohesive_energy_eV_per_atom": 5.9, "band_gap_eV": 0.0, "states_at_fermi_level_per_eV_per_atom": 0.44, "unenhanced_sommerfeld_coefficient_mJ_per_K2_per_mol_of_atoms": 1.03, "density_g_per_cm3": 9.23, "volume_Å3_per_atom": 15.67, "magnetic_order": "none", "formation_energy_with_spin_orbit_eV_per_atom": -0.087, "band_gap_with_spin_orbit_eV": 0.0, "states_at_fermi_level_with_spin_orbit_per_eV_per_atom": 0.37, "dimensions_of_bonding": 3, "is_polar": false, "nearest_neighbours_Å": {"V–V": 2.55, "V–W": 2.56, "Nb–V": 2.99}, "neighbours": {"Nb": "9 V (6 at 2.99 and 3 at 3.00 Å), 3 W at 2.99 Å and 4 Nb (1 at 3.12 and 3 at 3.13 Å)", "V": "4 V at 2.55 Å, 2 W at 2.56 Å and 6 Nb (4 at 2.99 and 2 at 3.00 Å) [icosahedron]", "W": "6 V at 2.56 Å and 6 Nb at 2.99 Å [icosahedron]"}, "lowest_mixture_of_other_formulas": [{"formula": "NbV2", "space_group": "P6_3/mmc", "share_of_atoms": 0.5, "formation_energy_eV_per_atom": -0.063, "structure_is_by_analogy": true}, {"formula": "NbVW", "space_group": "Imma", "share_of_atoms": 0.5, "formation_energy_eV_per_atom": -0.068, "structure_is_by_analogy": true}], "energy_above_that_mixture_meV_per_atom": -23}, "structure": {"cell": {"a": 5.097, "c": 12.538}, "sites": [["Nb", "6c", 0, 0, 0.3755], ["V", "9d", 0.5, 0, 0.5], ["W", "3a", 0, 0, 0]], "relaxed_in": "r²SCAN", "before_relaxation": {"source": "a calculated one from the Alexandria database", "space_group": "R-3m", "cell": {"a": 5.114, "c": 12.634}, "sites": [["Nb", "6c", 0, 0, 0.3754], ["V", "9d", 0.5, 0, 0.5], ["W", "3a", 0, 0, 0]]}}, "notes_on_the_results": {"notes": ["The relaxed crystal is itself among the listed phases, one from Alexandria.", "No lower state came from starting with parallel or opposed spins."]}, "run_times": {"relaxation_and_ground_state": ["The learned potential PET-OMat, first guess at the structure, which DFT may not use (6 atoms): 10 s on 4 vCPUs (AMD EPYC).", "r²SCAN single point, 10 runs: from 7 s (6 atoms, 7×7×7 k-mesh, light settings) to 19 s (12 atoms, 196 k-points, spin-polarised, light settings) on 4 vCPUs, summing to 1.9 min.", "r²SCAN single point, 3 runs (12 atoms, spin-polarised, light settings): from 17 s (216 k-points) to 33 s (256 k-points) on 16 vCPUs (AMD EPYC), summing to 67 s.", "r²SCAN relaxation (6 atoms, 432 k-points, 4 steps): 10 s on 4 vCPUs (AMD EPYC).", "r²SCAN single point with band energies (6 atoms, 8×8×8 k-mesh, bands at 247 k-points): 18 s on 4 vCPUs (AMD EPYC).", "r²SCAN single point with density of states (6 atoms, 6×6×6 k-mesh, 12×12×12 k-mesh for the density of states): 11 s on 4 vCPUs (Intel Xeon).", "r²SCAN+SOC single point with density of states (6 atoms, 6×6×6 k-mesh, 12×12×12 k-mesh for the density of states): 13 s on 16 vCPUs (AMD EPYC).", "Together these used 32 vCPU-minutes."]}}